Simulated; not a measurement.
{"series": "Core levels after adsorption of the β-diketones on bare Cu₂O(111)", "what_changes": "the end groups", "about": "These values are gathered from the members' own records, and the series may have further members that aren't given here. A pair of members is compared in the methods that have both. The methods disagree on it if two put it in opposite orders, each by more than any stated margin, and it's otherwise too close to tell if one is within that margin. Signs are counted likewise. A percentage is null where the mean size is within the margin. Agreement between methods doesn't show that they're right.", "quantities": [{"quantity": "O 1s binding energy from the clean face's vacuum level, in eV", "methods_and_checks": ["Plane-wave PAW DFT in VASP 6.6.1, as the difference of total energies with and without a core hole, corrected on a surface for the hole's periodic images. Each functional takes the same structure, which r²SCAN+rVV10 in our DFT code relaxed, mostly from a learned potential's proposal. Each element's binding energies are tied to one measured line, so the functionals' agreement on their size shows little, and it's their changes between members that test them. The runs have a frozen core, and on our test molecules r²SCAN's 2p shifts of Al, Si, P and S were on average 6 to 7% larger than all-electron PySCF's, by up to 0.6 eV, and some metals' were off by as large a share or more. A small shift whose initial- and final-state parts nearly cancel can be off by a larger one. A member with unlike atoms of an element gives the sort that its note names. Unless the quantity names an element, that atom can be of another element from one member to the next, as the one that binds comes first. Outside metals each face has its own zero, its vacuum level, so a change of binding energy between faces includes that of their potentials, and spectra wouldn't show it as it stands. Members can differ in their site and coverage, and their own records have the known errors."], "members": [{"member": "Hacac", "note": "1s of O in Hacac, bonded to C, and to Cu of the surface; its own record has a doubt; its sort is unchecked against measurements. Its energy was slow to settle, probably as electrons drifted into a level that the hole pulls down, so every functional's value may include some or all of that transfer.", "HSE06": 537.49, "PBEsol": 537.57}, {"member": "Hhfac", "note": "1s of O in Hhfac, bonded to H and C; its own record has a doubt; its sort is unchecked against measurements", "r²SCAN": 537.65, "HSE06": 537.66, "PBEsol": 537.62}]}, {"quantity": "shift of the named atom's line from the free molecule's, in eV", "methods_and_checks": ["Plane-wave PAW DFT in VASP 6.6.1, as the difference of total energies with and without a core hole, corrected on a surface for the hole's periodic images. Each functional takes the same structure, which r²SCAN+rVV10 in our DFT code relaxed, mostly from a learned potential's proposal. Each element's binding energies are tied to one measured line, so the functionals' agreement on their size shows little, and it's their changes between members that test them. The runs have a frozen core, and on our test molecules r²SCAN's 2p shifts of Al, Si, P and S were on average 6 to 7% larger than all-electron PySCF's, by up to 0.6 eV, and some metals' were off by as large a share or more. A small shift whose initial- and final-state parts nearly cancel can be off by a larger one. A member with unlike atoms of an element gives the sort that its note names. Unless the quantity names an element, that atom can be of another element from one member to the next, as the one that binds comes first. Outside metals each face has its own zero, its vacuum level, so a change of binding energy between faces includes that of their potentials, and spectra wouldn't show it as it stands. Members can differ in their site and coverage, and their own records have the known errors."], "members": [{"member": "Hacac", "note": "1s of O in Hacac, bonded to C, and to Cu of the surface; counted from free Hacac's O bonded to C; its own record has a doubt; its sort is unchecked against measurements. Its energy was slow to settle, probably as electrons drifted into a level that the hole pulls down, so every functional's value may include some or all of that transfer.", "HSE06": 0.31, "PBEsol": 0.25}, {"member": "Hhfac", "note": "1s of C in Hhfac, bonded to O and 2 C, and to O of the surface; counted from free Hhfac's C bonded to O and 2 C (the one at 294.33 eV in r²SCAN, 1.31, 1.36 and 1.52 Å from its heavy neighbours); its own record has a doubt; its sort is unchecked against measurements. Its energy was slow to settle, probably as electrons drifted into a level that the hole pulls down, so every functional's value may include some or all of that transfer.", "HSE06": -0.88}]}, {"quantity": "C 1s binding energy from the clean face's vacuum level, in eV", "methods_and_checks": ["Plane-wave PAW DFT in VASP 6.6.1, as the difference of total energies with and without a core hole, corrected on a surface for the hole's periodic images. Each functional takes the same structure, which r²SCAN+rVV10 in our DFT code relaxed, mostly from a learned potential's proposal. Each element's binding energies are tied to one measured line, so the functionals' agreement on their size shows little, and it's their changes between members that test them. The runs have a frozen core, and on our test molecules r²SCAN's 2p shifts of Al, Si, P and S were on average 6 to 7% larger than all-electron PySCF's, by up to 0.6 eV, and some metals' were off by as large a share or more. A small shift whose initial- and final-state parts nearly cancel can be off by a larger one. A member with unlike atoms of an element gives the sort that its note names. Unless the quantity names an element, that atom can be of another element from one member to the next, as the one that binds comes first. Outside metals each face has its own zero, its vacuum level, so a change of binding energy between faces includes that of their potentials, and spectra wouldn't show it as it stands. Members can differ in their site and coverage, and their own records have the known errors."], "members": [{"member": "Hacac", "note": "1s of C in Hacac, bonded to O and 2 C; its own record has a doubt; its sort is unchecked against measurements. Its energy was slow to settle, probably as electrons drifted into a level that the hole pulls down, so every functional's value may include some or all of that transfer.", "r²SCAN": 291.59, "HSE06": 292.24, "PBEsol": 291.59}, {"member": "Hhfac", "note": "1s of C in Hhfac, bonded to O and 2 C, and to O of the surface; its own record has a doubt; its sort is unchecked against measurements. Its energy was slow to settle, probably as electrons drifted into a level that the hole pulls down, so every functional's value may include some or all of that transfer.", "HSE06": 293.61, "PBEsol": 293.31}]}, {"quantity": "shift from the substrate's own line, of a surface atom that the species has changed, in eV", "methods_and_checks": ["Plane-wave PAW DFT in VASP 6.6.1, as the difference of total energies with and without a core hole, corrected on a surface for the hole's periodic images. Each functional takes the same structure, which r²SCAN+rVV10 in our DFT code relaxed, mostly from a learned potential's proposal. Each element's binding energies are tied to one measured line, so the functionals' agreement on their size shows little, and it's their changes between members that test them. The runs have a frozen core, and on our test molecules r²SCAN's 2p shifts of Al, Si, P and S were on average 6 to 7% larger than all-electron PySCF's, by up to 0.6 eV, and some metals' were off by as large a share or more. A small shift whose initial- and final-state parts nearly cancel can be off by a larger one. A member with unlike atoms of an element gives the sort that its note names. Unless the quantity names an element, that atom can be of another element from one member to the next, as the one that binds comes first. Outside metals each face has its own zero, its vacuum level, so a change of binding energy between faces includes that of their potentials, and spectra wouldn't show it as it stands. Members can differ in their site and coverage, and their own records have the known errors."], "members": [{"member": "Hacac", "note": "2p3/2 of surface Cu bonded to O, and to O of the species; its own record has a doubt; its sort is unchecked against measurements", "r²SCAN": 0.28, "HSE06": 0.28, "PBEsol": 0.27}, {"member": "Hhfac", "note": "2p3/2 of surface Cu bonded to O, and to C of the species; its own record has a doubt; its sort is unchecked against measurements", "r²SCAN": 0.46, "HSE06": 0.42, "PBEsol": 0.43}], "agreement": {"margin": 0.1, "all methods": {"on_each_member's_sign": {"agree": 2, "disagree": 0}, "on_each_pair's_order": {"agree": 1, "disagree": 0}}, "HSE06 against r²SCAN": {"on_each_member's_sign": {"agree": 2, "disagree": 0}, "on_each_pair's_order": {"agree": 1, "disagree": 0}, "mean_difference": -0.02, "mean_absolute_difference_as_percent_of_the_mean_size": 5.4, "mean_absolute_difference_in_changes_between_members_as_percent_of_their_mean_size": 22.2}, "PBEsol against r²SCAN": {"on_each_member's_sign": {"agree": 2, "disagree": 0}, "on_each_pair's_order": {"agree": 1, "disagree": 0}, "mean_difference": -0.02, "mean_absolute_difference_as_percent_of_the_mean_size": 5.4, "mean_absolute_difference_in_changes_between_members_as_percent_of_their_mean_size": 11.1}}}]}